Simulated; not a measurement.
{"material": "amorphous SiO₂/largely crystalline HfO₂ with an oxide layer of W", "family": "dipole layers between amorphous silica and largely crystalline hafnia", "design": {"dopant": "W", "codopant": null, "share": 50}, "added_cations_1e14_per_cm2": {"W": 7.26}, "method": "Learned potentials made this structure. NEP89 quenched the two films, and PET-MAD relaxed them, and then, with every mass set to 25 u, melted the middle of the stack at 5000 K, held it at 3200 K for 4.5 ps, cooled it to 1400 K in 9 ps and then to 100 K, and relaxed it. r²SCAN at 500 eV (PAW, Γ point, dipole correction) then relaxed it for up to 12 steps, towards 0.12 eV/Å. Atoms tagged 0 stayed where the potentials put them, and those tagged 2 moved as one body. The undoped stacks' and crystalline oxides' values were calculated beforehand in the DFT code, with the same PAW files. A threshold shift is the vacuum step of a blank, which is the same stack with a layer of HfO₂, less this stack's.", "check_against_measurements": "This method missed its check: for six elements, differences between mean shifts were 0.32 V off, where 0.25 was allowed and predicting no change gives 0.44. That supports a large change's direction, and not its size. The other quantities are unchecked. No measured shift was compared for W.", "limits": "There is no silicon channel, gate metal or fixed charge, and the layer was put at the interface by hand. The potentials have no explicit long-range electrostatics. PET-MAD's energies favour large dipoles more than r²SCAN's do, so it probably exaggerates differences between layers. The slab's free faces can set its gap. The melt's height is fixed by an assumed volume for each oxide, which the added thickness mostly repeats.", "note": "This is one small glass. Its step scatters from glass to glass by 0.6 to 1.2 V, depending on the layer, so only the mean of many is a prediction. A state's shares are as the DFT code divides it among the atoms, and another division would give other shares.", "zero_of_the_shifts": "The blank only adds HfO₂ to HfO₂, which should shift nothing, yet its vacuum step lies 0.26 ± 0.05 V from that of the stack with no layer, for an unknown cause. So the zero of these shifts is unsure by about that much, and those from the blank were mostly more negative than the measured ones. This layer's mean shift is negative from the blank and positive from the stack with no layer, so the calculation doesn't show which way it moves a threshold.", "threshold_shift_of_all_cells_V": {"mean": -0.239, "standard_error": 0.08, "cells": 127, "mean_from_the_stack_with_no_layer": 0.022}, "r2SCAN": {"vacuum_step_hafnia_less_silica_eV": -2.112, "slab_gap_eV": 2.709, "highest_filled_state_shares": {"Si": 0.02, "O": 0.95, "Hf": 0.01, "W": 0.02}, "lowest_empty_state_shares": {"Si": 0.0, "O": 0.38, "Hf": 0.06, "W": 0.56}, "threshold_shift_V": 0.259, "largest_force_left_eV_per_angstrom": 0.115, "dopants": {"W": {"effective_coordination_number": 4.55, "oxygen_bond_angstrom": 1.84, "share_of_its_oxygens_on_Si": 0.16, "share_of_its_oxygens_on_Hf": 0.62}}, "Si_O_Si_bridges": 45, "oxygens_on_one_Si": 6, "O_O_bonds": 0}, "structure_from_the_learned_potentials": {"cell_angstrom": [10.5, 10.5, 31.0], "elements": "Si Si Si O O O O O Si O O O O O O O O O Si O Si O O O Si O O O O O Si O Si O O Si Si O Si Si Si O O O Si O O O Si O O Si O Si Si O O O O O O O O Si O O O Si Si O Si Si Hf O O Hf Hf O Hf O O O O O O Hf O Hf O Hf Hf O O Hf Hf O O O O Hf O O Hf O O O O Hf Hf Hf O Hf O O O O O Hf O O O O O Hf O Hf Hf O Hf O O O Hf O Hf O O O O O Hf O O O O W O O O O W O O O O O O O W O O W O O W W O O W O W O O O O O", "tags": "10100011001001011011010010101011010110001111011001101101000110010101100012212221222112122222121212221112112111221111212111212122111122222121112111111111111111111111111111111111", "positions_angstrom": [[5.143, 9.397, 10.822], [5.356, 6.507, 5.99], [5.441, 1.688, 9.356], [4.18, 5.397, 5.829], [1.628, 4.806, 5.757], [1.114, 8.47, 7.924], [4.599, 2.686, 10.318], [6.148, 4.218, 11.636], [8.049, 5.33, 6.202], [6.78, 2.412, 8.654], [0.256, 1.58, 12.779], [6.089, 2.103, 6.138], [2.906, 4.525, 8.053], [3.031, 1.477, 12.525], [0.042, 10.028, 6.125], [10.49, 3.999, 11.866], [6.924, 2.838, 18.18], [6.75, 5.894, 5.396], [2.96, 5.589, 9.248], [4.591, 0.07, 14.107], [1.043, 8.726, 6.332], [5.569, 8.172, 9.834], [2.514, 9.02, 5.772], [9.442, 9.755, 8.458], [0.47, 1.819, 9.605], [4.476, 9.098, 7.676], [3.52, 9.32, 10.863], [7.927, 3.803, 6.71], [1.647, 9.76, 12.609], [8.487, 1.21, 6.907], [0.395, 4.526, 10.374], [1.448, 0.912, 10.52], [0.017, 8.71, 9.082], [1.596, 5.624, 10.171], [3.513, 2.834, 6.116], [1.593, 0.832, 12.163], [9.689, 2.556, 11.998], [0.571, 7.324, 5.671], [4.574, 1.642, 6.489], [4.758, 7.742, 8.51], [4.122, 1.607, 13.739], [9.565, 1.929, 10.472], [5.688, 0.324, 10.222], [5.554, 2.294, 13.257], [0.358, 5.767, 6.11], [1.051, 3.308, 9.552], [0.942, 8.71, 10.422], [5.62, 6.753, 7.572], [9.351, 6.058, 8.636], [1.777, 5.492, 13.928], [9.415, 4.953, 9.804], [4.083, 9.208, 6.095], [4.359, 5.286, 10.011], [3.064, 5.844, 12.944], [9.804, 0.37, 7.329], [9.539, 7.46, 9.375], [4.896, 7.964, 5.371], [0.142, 5.61, 7.731], [4.504, 1.344, 8.094], [8.204, 2.754, 12.636], [4.711, 4.445, 15.833], [0.369, 1.413, 8.034], [4.37, 0.25, 5.671], [4.632, 4.116, 11.072], [9.456, 5.36, 5.375], [2.576, 7.214, 12.15], [3.315, 7.041, 8.676], [2.167, 8.674, 11.503], [6.713, 3.371, 12.902], [8.207, 6.273, 7.522], [3.06, 4.377, 6.43], [7.349, 2.369, 7.118], [8.307, 4.994, 21.562], [9.932, 5.244, 25.573], [6.436, 8.051, 25.628], [6.479, 7.35, 20.106], [1.186, 9.202, 25.198], [9.934, 10.494, 25.574], [8.183, 3.952, 25.202], [1.195, 8.878, 19.768], [1.184, 7.732, 23.807], [1.182, 5.208, 23.615], [2.933, 5.244, 25.569], [0.54, 9.768, 16.94], [7.062, 5.415, 16.442], [2.934, 1.368, 24.099], [9.522, 7.688, 18.319], [8.186, 9.201, 25.202], [6.431, 2.802, 25.629], [6.433, 1.365, 24.104], [1.184, 3.952, 25.197], [8.182, 2.481, 23.816], [2.28, 1.738, 17.395], [2.935, 6.618, 24.099], [8.408, 10.354, 21.508], [4.692, 10.458, 23.616], [6.418, 6.172, 21.987], [2.935, 8.054, 25.624], [4.689, 5.208, 23.617], [4.684, 3.952, 25.199], [8.22, 10.022, 17.218], [2.755, 9.055, 21.948], [1.295, 10.42, 21.406], [8.185, 7.731, 23.813], [8.196, 6.143, 19.966], [3.217, 3.899, 21.555], [8.183, 5.205, 23.619], [9.961, 7.636, 20.312], [6.645, 2.08, 19.996], [1.934, 10.485, 18.251], [4.687, 7.732, 23.811], [9.932, 1.366, 24.102], [3.534, 7.627, 18.558], [6.378, 0.793, 21.775], [6.126, 7.974, 18.256], [4.494, 7.046, 16.1], [8.183, 10.456, 23.619], [8.255, 3.732, 16.927], [6.433, 5.242, 25.576], [3.361, 9.67, 17.059], [10.091, 3.868, 21.697], [7.861, 2.158, 15.96], [1.182, 10.457, 23.615], [6.684, 0.895, 17.114], [9.937, 8.054, 25.625], [2.86, 7.73, 20.433], [4.688, 9.202, 25.2], [1.182, 2.481, 23.808], [1.353, 4.865, 21.472], [7.911, 8.644, 20.596], [3.34, 2.484, 14.821], [10.017, 1.247, 21.922], [6.435, 6.616, 24.103], [4.685, 2.483, 23.81], [9.933, 6.617, 24.101], [6.434, 10.492, 25.578], [2.935, 10.495, 25.568], [5.908, 0.553, 18.97], [2.932, 2.804, 25.623], [2.909, 1.142, 22.037], [4.404, 10.337, 21.436], [5.79, 9.547, 16.162], [9.934, 2.804, 25.626], [4.962, 8.472, 20.847], [0.59, 0.963, 19.667], [6.034, 9.311, 14.173], [6.403, 7.523, 14.52], [9.616, 3.112, 18.441], [3.069, 6.322, 21.988], [1.204, 6.39, 20.197], [1.035, 5.294, 15.624], [9.849, 6.373, 21.979], [9.212, 8.003, 15.436], [8.226, 3.275, 20.551], [4.172, 3.485, 18.308], [1.067, 6.805, 16.423], [5.764, 9.097, 12.292], [5.868, 3.614, 21.321], [3.606, 2.844, 16.799], [2.148, 4.272, 16.529], [6.793, 4.535, 14.049], [5.771, 5.665, 15.139], [4.953, 1.658, 16.524], [9.897, 4.56, 15.833], [9.504, 8.818, 16.911], [4.606, 8.346, 17.269], [8.442, 1.02, 19.907], [3.189, 10.437, 19.822], [10.058, 2.545, 20.11], [1.165, 3.414, 20.019], [4.673, 4.938, 21.59], [3.4, 4.449, 12.119], [4.781, 5.857, 20.066], [7.486, 10.172, 14.158], [4.44, 6.07, 13.734], [10.097, 9.182, 21.659]]}, "structure_after_r2SCAN": {"cell_angstrom": [10.5, 10.5, 31.0], "elements": "Si Si Si O O O O O Si O O O O O O O O O Si O Si O O O Si O O O O O Si O Si O O Si Si O Si Si Si O O O Si O O O Si O O Si O Si Si O O O O O O O O Si O O O Si Si O Si Si Hf O O Hf Hf O Hf O O O O O O Hf O Hf O Hf Hf O O Hf Hf O O O O Hf O O Hf O O O O Hf Hf Hf O Hf O O O O O Hf O O O O O Hf O Hf Hf O Hf O O O Hf O Hf O O O O O Hf O O O O W O O O O W O O O O O O O W O O W O O W W O O W O W O O O O O", "tags": "10100011001001011011010010101011010110001111011001101101000110010101100012212221222112122222121212221112112111221111212111212122111122222121112111111111111111111111111111111111", "positions_angstrom": [[5.173, 9.454, 10.773], [5.356, 6.507, 5.99], [5.447, 1.714, 9.348], [4.18, 5.397, 5.829], [1.628, 4.806, 5.757], [1.114, 8.47, 7.924], [4.651, 2.716, 10.351], [6.324, 4.297, 11.478], [8.049, 5.33, 6.202], [6.78, 2.412, 8.654], [0.341, 1.619, 12.81], [6.089, 2.103, 6.138], [2.906, 4.525, 8.053], [3.108, 1.61, 12.637], [0.042, 10.028, 6.125], [10.593, 4.013, 11.852], [7.468, 3.234, 18.143], [6.75, 5.894, 5.396], [2.987, 5.586, 9.241], [4.816, 0.329, 14.158], [1.043, 8.726, 6.332], [5.569, 8.177, 9.842], [2.514, 9.02, 5.772], [9.442, 9.755, 8.458], [0.524, 1.844, 9.598], [4.476, 9.098, 7.676], [3.552, 9.447, 10.771], [7.927, 3.803, 6.71], [1.768, 9.849, 12.589], [8.487, 1.21, 6.907], [0.428, 4.551, 10.353], [1.574, 1.042, 10.544], [0.017, 8.71, 9.082], [1.651, 5.625, 10.193], [3.513, 2.834, 6.116], [1.706, 0.932, 12.188], [9.784, 2.583, 12.008], [0.571, 7.324, 5.671], [4.574, 1.642, 6.489], [4.758, 7.742, 8.51], [4.253, 1.848, 13.785], [9.641, 1.924, 10.499], [5.756, 0.352, 10.181], [5.651, 2.564, 13.248], [0.358, 5.767, 6.11], [1.035, 3.351, 9.476], [0.952, 8.791, 10.42], [5.62, 6.753, 7.572], [9.351, 6.058, 8.636], [2.17, 5.77, 14.032], [9.432, 4.971, 9.822], [4.083, 9.208, 6.095], [4.419, 5.291, 9.942], [3.346, 6.073, 12.903], [9.804, 0.37, 7.329], [9.56, 7.455, 9.385], [4.896, 7.964, 5.371], [0.142, 5.61, 7.731], [4.504, 1.344, 8.094], [8.307, 2.843, 12.634], [4.985, 4.87, 15.708], [0.369, 1.413, 8.034], [4.37, 0.25, 5.671], [4.768, 4.182, 11.036], [9.456, 5.36, 5.375], [2.714, 7.329, 12.053], [3.315, 7.041, 8.676], [2.226, 8.781, 11.441], [6.859, 3.557, 12.818], [8.207, 6.273, 7.522], [3.06, 4.377, 6.43], [7.349, 2.369, 7.118], [8.855, 5.429, 21.565], [10.468, 5.647, 25.589], [6.971, 8.454, 25.645], [7.006, 7.773, 20.107], [1.722, 9.605, 25.214], [10.47, 10.897, 25.59], [8.719, 4.354, 25.218], [1.742, 9.338, 19.764], [1.72, 8.135, 23.823], [1.718, 5.61, 23.631], [3.469, 5.647, 25.585], [1.107, 10.255, 16.919], [7.431, 5.714, 16.237], [3.47, 1.771, 24.115], [10.01, 8.247, 18.326], [8.722, 9.604, 25.218], [6.967, 3.204, 25.646], [6.969, 1.768, 24.12], [1.719, 4.355, 25.213], [8.717, 2.883, 23.832], [2.858, 2.184, 17.519], [3.471, 7.021, 24.115], [8.937, 10.784, 21.524], [5.228, 10.86, 23.632], [6.949, 6.546, 21.983], [3.471, 8.457, 25.64], [5.225, 5.611, 23.633], [5.22, 4.354, 25.216], [8.781, 10.561, 17.106], [3.284, 9.478, 21.957], [1.824, 10.864, 21.419], [8.72, 8.134, 23.829], [8.746, 6.583, 19.97], [3.687, 4.338, 21.603], [8.719, 5.608, 23.635], [10.487, 8.087, 20.299], [7.187, 2.467, 19.947], [2.505, 10.906, 18.263], [5.222, 8.135, 23.827], [10.468, 1.768, 24.118], [4.086, 8.07, 18.564], [6.914, 1.202, 21.768], [6.678, 8.376, 18.239], [4.961, 7.457, 16.077], [8.719, 10.858, 23.636], [8.697, 4.154, 16.85], [6.969, 5.645, 25.592], [3.956, 10.124, 17.091], [10.614, 4.277, 21.711], [8.323, 2.61, 15.851], [1.718, 10.86, 23.631], [7.154, 1.334, 17.014], [10.473, 8.456, 25.641], [3.388, 8.164, 20.429], [5.224, 9.605, 25.216], [1.718, 2.884, 23.824], [1.839, 5.333, 21.474], [8.409, 9.064, 20.649], [3.547, 2.744, 14.899], [10.546, 1.653, 21.958], [6.971, 7.018, 24.119], [5.22, 2.885, 23.826], [10.469, 7.02, 24.117], [6.97, 10.895, 25.594], [3.471, 10.897, 25.584], [6.45, 0.965, 18.882], [3.468, 3.207, 25.639], [3.439, 1.562, 22.063], [4.934, 10.744, 21.464], [6.319, 9.906, 16.081], [10.47, 3.206, 25.643], [5.504, 8.89, 20.863], [1.129, 1.436, 19.697], [6.278, 9.622, 14.058], [6.762, 7.831, 14.408], [10.117, 3.52, 18.424], [3.589, 6.758, 21.996], [1.721, 6.859, 20.191], [1.516, 5.729, 15.753], [10.407, 6.782, 21.984], [9.774, 8.504, 15.409], [8.732, 3.72, 20.543], [4.785, 3.922, 18.257], [1.588, 7.281, 16.471], [5.781, 9.237, 12.27], [6.291, 3.966, 21.258], [4.103, 3.306, 16.789], [2.576, 4.701, 16.714], [6.997, 4.831, 13.851], [6.118, 6.025, 14.968], [5.466, 2.161, 16.397], [10.351, 5.07, 15.93], [10.056, 9.334, 16.876], [5.16, 8.752, 17.249], [8.973, 1.432, 19.916], [3.739, 10.871, 19.856], [10.592, 3.01, 20.074], [1.665, 3.941, 19.97], [5.179, 5.328, 21.592], [3.661, 4.624, 12.182], [5.289, 6.259, 20.077], [7.687, 10.51, 13.802], [4.739, 6.454, 13.611], [10.63, 9.606, 21.646]]}, "run_times": ["melt and quench of 2 cells with the learned potential PET-MAD, 64 runs (176 atoms): 2,266 to 5,828 s each on 4 vCPUs (AMD EPYC, Intel Xeon).", "r²SCAN relaxation, 126 runs (176 atoms): 113 to 816 s each on 16 vCPUs (AMD EPYC, Intel Xeon).", "HSE06 single point, 4 runs (176 atoms): 574 to 992 s each on 16 vCPUs (AMD EPYC, Intel Xeon).", "r²SCAN relaxation (176 atoms): 554 s on 16 vCPUs (AMD EPYC)."]}